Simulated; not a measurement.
{"formula": "Tl3CeF7", "space_group": "Cm", "property": "orbital make-up of the electronic states", "method": {"name": "r²SCAN, with Löwdin's projections of the states", "program": "our DFT code", "known_error": "In our tests on 61 crystals, our DFT code and VASP agreed within 0.05 eV on a centre and 1 point on a share nine times in ten, but another choice of orbitals often changes a share by 10 to 60% of itself, and typically moves a centre by 0.1 eV, or by 0.3 for an early metal's d and 0.7 for a metal's p."}, "notes": ["Our DFT code projects the states on free atoms' orbitals, made orthogonal by Löwdin's method, and our own script averages over energy, so counts and shares are approximate.", "A shell's centre is the mean energy of the middle 80% of its filled states, over all its element's atoms, and its marks are the means around their 10% and 90% points. Its count includes its share of the bonds, so a formally empty shell has one too.", "What a shell has below the lowest energy that is counted, as in the 2s bands of N, O and F, is left out, so its count can be short.", "Energies are from the valence-band top, and states are counted down to −12 eV, or −17 for Tl 6s. A shell may have gaps between its marks, so its centre is a mean and needn't be a level. Weight in a distant band can pull a mark far out, and the centre too.", "The shares of the highest filled and the lowest empty state are means over any states that are degenerate with them. Those within 0.3 eV can differ, since a flatter band nearby can outweigh that state.", "The rest of the states lies in shells that aren't named, such as most elements' outer s, or in no orbital, as between the atoms. Most metals' empty p shells aren't projected on, so their neighbours' counts and shares take in part of that weight.", "The d shell of Ce is wide enough to take in part of the neighbours' states, so its weight in the filled states can be too high.", "These states are calculated without spin–orbit coupling, which would split Ce 4f and Tl 6p.", "The remaining notes are on the crystal's structure and ground state.", "Without spin–orbit coupling, the gap in r²SCAN of a halide of Tl or Pb is typically about 10% too narrow.", "With spin–orbit coupling a gap in r²SCAN is usually too narrow, so it needn't be nearer the real one than the gap without."], "values": {"filled_shells": {"Tl 6s": {"electrons_per_atom": 1.8, "centre_eV": -1.81, "lower_mark_eV": -4.3, "upper_mark_eV": -0.1}, "Tl 6p": {"electrons_per_atom": 0.4, "centre_eV": -2.78, "lower_mark_eV": -4.0, "upper_mark_eV": -0.8}, "Ce 5d": {"electrons_per_atom": 1.2, "centre_eV": -3.56, "lower_mark_eV": -4.3, "upper_mark_eV": -2.5}, "Ce 4f": {"electrons_per_atom": 0.8, "centre_eV": -2.2, "lower_mark_eV": -3.4, "upper_mark_eV": -0.3}, "F 2p": {"electrons_per_atom": 5.5, "centre_eV": -2.59, "lower_mark_eV": -3.9, "upper_mark_eV": -1.6}}, "shares_within_0.3_eV_of_the_valence_band_top_percent": {"Tl 6s": 60, "F 2p": 33, "Ce 4f": 3, "Tl 6p": 2, "Ce 5d": 1, "the rest": 1}, "shares_within_0.3_eV_of_the_conduction_band_bottom_percent": {"Ce 4f": 95, "F 2p": 4, "the rest": 1}, "shares_of_the_highest_filled_state_percent": {"Tl 6s": 61, "F 2p": 32, "Ce 4f": 5, "Tl 6p": 1, "the rest": 1}, "shares_of_the_lowest_empty_state_percent": {"Ce 4f": 97, "F 2p": 2, "the rest": 1}}, "structure": {"cell": {"a": 8.469, "b": 8.418, "c": 7.039, "beta": 118.34}, "sites": [["Tl", "2a", 0, 0, 0], ["Tl", "4b", 0.0114, 0.2478, 0.4747], ["Ce", "2a", 0.4594, 0, 0.9393], ["F", "2a", 0.1537, 0, 0.7662], ["F", "2a", 0.3745, 0, 0.1943], ["F", "2a", 0.6051, 0, 0.7441], ["F", "4b", 0.1483, 0.326, 0.1605], ["F", "4b", 0.3731, 0.2278, 0.7479]], "relaxed_in": "r²SCAN", "starting_structure": "a calculated one from the Alexandria database"}, "ground_state": {"method": "r²SCAN", "program": "our DFT code", "energy_above_hull_meV_per_atom": 0, "magnetic_order": "none"}, "run_times": {"this_property": ["Our DFT code, r²SCAN single point with density of states (11 atoms, 100 k-points, 900-point k-mesh for the density of states): 61 s on 16 vCPUs (Intel Xeon)."]}}